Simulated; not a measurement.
{"formula": "MgZnTe2", "space_group": "Pna2_1", "property": "Bader charges", "method": {"name": "r²SCAN+rVV10, with Bader's analysis of the density", "program": "our DFT code", "known_error": "In our tests on over 100 crystals, our DFT code's and VASP's mean charges of an element differed by 0.01 e in the median, and by about 0.3 e at most, in perchlorates, where our DFT code's match a calculation with all the electrons."}, "notes": ["A Bader charge is not an oxidation state: in a salt it's usually smaller, and in an alloy it also counts how the atoms share the space.", "Our own script averages the atoms' charges, and gives any maximum of the density on a bond between two like atoms of a non-metal or metalloid to those atoms.", "The values leave out spin–orbit coupling.", "The remaining notes are on the crystal's structure and ground state.", "The gap in r²SCAN+rVV10 is typically 20 to 30% too narrow, by our tests.", "With spin–orbit coupling a gap in r²SCAN+rVV10 is usually too narrow, so it needn't be nearer the real one than the gap without."], "values": {"mean_charges_e": {"Mg": 1.6, "Zn": 0.62, "Te": -1.11}, "mean_basin_volumes_Å3": {"Mg": 7.6, "Zn": 16.9, "Te": 49.2}}, "structure": {"cell": {"a": 7.643, "b": 8.867, "c": 7.255}, "sites": [["Mg", "4a", 0.0863, 0.1233, 0], ["Zn", "4a", 0.0795, 0.6258, 0.0014], ["Te", "4a", 0.0734, 0.6169, 0.3659], ["Te", "4a", 0.0925, 0.1337, 0.3842]], "relaxed_in": "r²SCAN+rVV10", "starting_structure": "a calculated one from the Alexandria database"}, "ground_state": {"method": "r²SCAN+rVV10", "program": "our DFT code", "energy_above_hull_meV_per_atom": 17, "magnetic_order": "none"}, "run_times": {"this_property": ["Our DFT code, r²SCAN+rVV10 single point with Bader charges (16 atoms, 96 k-points): 15 s on 16 vCPUs (AMD EPYC)."]}}